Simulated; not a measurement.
{"series": "A vacancy of O at the interface, for amorphous Ta₂O₅ between electrodes, by the electrode", "what_changes": "the electrode", "about": "These values are gathered from the members' own records, and the series may have further members that aren't given here. A pair of members is compared in the methods that have both. The methods disagree on it if two put it in opposite orders, each by more than any stated margin, and it's otherwise too close to tell if one is within that margin. Signs are counted likewise. A percentage is null where the mean size is within the margin. Agreement between methods doesn't show that they're right.", "quantities": [{"quantity": "the formation energy at the electrode's Fermi level, with atoms from their elements, in eV", "methods_and_checks": ["Plane-wave PAW DFT, with waves that fade out about a cutoff of 510 eV and end at 561, a shifted 2×2×1 k-mesh and 0.2 eV of Gaussian smearing, extrapolated to none. The meta-GGA r²SCAN relaxed all the atoms, and so did the screened hybrid HSE06 for a defect that was put over 3.5 Å into the oxide. The other values, with the meta-GGA LAK's and the GGA PBEsol's, are single points on r²SCAN's structures. Each functional's last run had a search for lower electronic states, and a free spin unless a note says otherwise. A hybrid gives the oxide the widest gap of these, and is the least suited to the metal. Against 10 measured barriers for electrons, in stacks with stoichiometric interfaces, HSE06 was 1.34 eV off on average (42% of their size), mostly too low. That failed our check, as it did no better between like cases than predicting no change. Against 8 measured barriers for electrons, in stacks with oxidised interfaces, HSE06 was 0.80 eV off on average (25% of their size), mostly too low. That failed our check, as it did no better between like cases than predicting no change. A defect's shift of the barrier had the measured sign in 9 of 9 cases in HSE06, as a median over sites, though 7 of those medians were under 0.1 eV. No formation energy or size of a shift was checked. The members also differ in their sites' own bonding. Each stack has its own density, of 6 to 11 × 10¹³ defects per cm², and no energy is corrected to a lone defect."], "members": [{"member": "TiN(001) with 5.2 more O per nm², 1.9 Å from the electrode's outer plane at interface 2, where O282 had one Ta and one Ti", "note": "It's only metastable here: a relaxation in which the vacancy hopped or its surroundings rebonded gave a lower formation energy, of about 3.06 eV in r²SCAN.", "HSE06": 2.9, "LAK": 3.45, "r²SCAN": 3.18, "PBEsol": 2.75}, {"member": "TiN(001) with 5.2 more O per nm², 2.0 Å from the electrode's outer plane at interface 1, where O234 had one Ta and one Ti", "HSE06": 3.79, "LAK": 4.22, "r²SCAN": 4.06, "PBEsol": 3.66}, {"member": "TiN(001), 2.1 Å from the electrode's outer plane at interface 1, where O206 had two Ta and one Ti", "note": "In LAK, r²SCAN and PBEsol the oxide's inner atoms hold a little charge at the Fermi level, in the tails of the electrode's states or in states of their own.", "HSE06": 5.71, "LAK": 6.1, "r²SCAN": 6.01, "PBEsol": 5.65}, {"member": "TiN(001), 2.1 Å from the electrode's outer plane at interface 2, where O248 had two Ta and one Ti", "note": "In HSE06, LAK, r²SCAN and PBEsol the oxide's inner atoms hold a little charge at the Fermi level, in the tails of the electrode's states or in states of their own.", "HSE06": 6.01, "LAK": 6.28, "r²SCAN": 6.23, "PBEsol": 5.87}], "agreement": {"margin": 0.05, "all methods": {"on_each_member's_sign": {"agree": 4, "disagree": 0}, "on_each_pair's_order": {"agree": 6, "disagree": 0}}, "LAK against HSE06": {"on_each_member's_sign": {"agree": 4, "disagree": 0}, "on_each_pair's_order": {"agree": 6, "disagree": 0}, "mean_difference": 0.41, "mean_absolute_difference_as_percent_of_the_mean_size": 8.9, "mean_absolute_difference_in_changes_between_members_as_percent_of_their_mean_size": 7.8}, "r²SCAN against HSE06": {"on_each_member's_sign": {"agree": 4, "disagree": 0}, "on_each_pair's_order": {"agree": 6, "disagree": 0}, "mean_difference": 0.268, "mean_absolute_difference_as_percent_of_the_mean_size": 5.8, "mean_absolute_difference_in_changes_between_members_as_percent_of_their_mean_size": 2.2}, "PBEsol against HSE06": {"on_each_member's_sign": {"agree": 4, "disagree": 0}, "on_each_pair's_order": {"agree": 6, "disagree": 0}, "mean_difference": -0.12, "mean_absolute_difference_as_percent_of_the_mean_size": 2.6, "mean_absolute_difference_in_changes_between_members_as_percent_of_their_mean_size": 2.5}}}, {"quantity": "the shift of the electron barrier at the nearer interface, scaled in proportion to 10¹⁴ defects per cm², in eV", "methods_and_checks": ["Plane-wave PAW DFT, with waves that fade out about a cutoff of 510 eV and end at 561, a shifted 2×2×1 k-mesh and 0.2 eV of Gaussian smearing, extrapolated to none. The meta-GGA r²SCAN relaxed all the atoms, and so did the screened hybrid HSE06 for a defect that was put over 3.5 Å into the oxide. The other values, with the meta-GGA LAK's and the GGA PBEsol's, are single points on r²SCAN's structures. Each functional's last run had a search for lower electronic states, and a free spin unless a note says otherwise. A hybrid gives the oxide the widest gap of these, and is the least suited to the metal. Against 10 measured barriers for electrons, in stacks with stoichiometric interfaces, HSE06 was 1.34 eV off on average (42% of their size), mostly too low. That failed our check, as it did no better between like cases than predicting no change. Against 8 measured barriers for electrons, in stacks with oxidised interfaces, HSE06 was 0.80 eV off on average (25% of their size), mostly too low. That failed our check, as it did no better between like cases than predicting no change. A defect's shift of the barrier had the measured sign in 9 of 9 cases in HSE06, as a median over sites, though 7 of those medians were under 0.1 eV. No formation energy or size of a shift was checked. The members also differ in their sites' own bonding. Each stack has its own density, of 6 to 11 × 10¹³ defects per cm², and no energy is corrected to a lone defect."], "members": [{"member": "TiN(001) with 5.2 more O per nm², 1.9 Å from the electrode's outer plane at interface 2, where O282 had one Ta and one Ti", "note": "It's only metastable here: a relaxation in which the vacancy hopped or its surroundings rebonded gave a lower formation energy, of about 3.06 eV in r²SCAN.", "HSE06": -0.3, "LAK": -0.28, "r²SCAN": -0.27, "PBEsol": -0.23}, {"member": "TiN(001) with 5.2 more O per nm², 2.0 Å from the electrode's outer plane at interface 1, where O234 had one Ta and one Ti", "HSE06": -0.05, "LAK": -0.03, "r²SCAN": -0.02, "PBEsol": 0.01}, {"member": "TiN(001), 2.1 Å from the electrode's outer plane at interface 1, where O206 had two Ta and one Ti", "note": "In LAK, r²SCAN and PBEsol the oxide's inner atoms hold a little charge at the Fermi level, in the tails of the electrode's states or in states of their own.", "HSE06": -0.19, "LAK": -0.17, "r²SCAN": -0.19, "PBEsol": -0.17}, {"member": "TiN(001), 2.1 Å from the electrode's outer plane at interface 2, where O248 had two Ta and one Ti", "note": "In HSE06, LAK, r²SCAN and PBEsol the oxide's inner atoms hold a little charge at the Fermi level, in the tails of the electrode's states or in states of their own.", "HSE06": -0.07, "LAK": -0.05, "r²SCAN": -0.06, "PBEsol": -0.07}], "agreement": {"margin": 0.02, "all methods": {"on_each_member's_sign": {"agree": 3, "disagree": 0, "too_close_to_tell": 1}, "on_each_pair's_order": {"agree": 5, "disagree": 0, "too_close_to_tell": 1}}, "LAK against HSE06": {"on_each_member's_sign": {"agree": 4, "disagree": 0}, "on_each_pair's_order": {"agree": 5, "disagree": 0, "too_close_to_tell": 1}, "mean_difference": 0.02, "mean_absolute_difference_as_percent_of_the_mean_size": 13.1, "mean_absolute_difference_in_changes_between_members_as_percent_of_their_mean_size": 0.0}, "r²SCAN against HSE06": {"on_each_member's_sign": {"agree": 3, "disagree": 0, "too_close_to_tell": 1}, "on_each_pair's_order": {"agree": 5, "disagree": 0, "too_close_to_tell": 1}, "mean_difference": 0.0175, "mean_absolute_difference_as_percent_of_the_mean_size": 11.5, "mean_absolute_difference_in_changes_between_members_as_percent_of_their_mean_size": 12.6}, "PBEsol against HSE06": {"on_each_member's_sign": {"agree": 3, "disagree": 0, "too_close_to_tell": 1}, "on_each_pair's_order": {"agree": 5, "disagree": 0, "too_close_to_tell": 1}, "mean_difference": 0.0375, "mean_absolute_difference_as_percent_of_the_mean_size": 24.6, "mean_absolute_difference_in_changes_between_members_as_percent_of_their_mean_size": 28.7}}}, {"quantity": "the energy of moving that O atom to a place on an inner site of the electrode's N, which is pushed towards the interface or into it, in eV", "methods_and_checks": ["Plane-wave PAW DFT, with waves that fade out about a cutoff of 510 eV and end at 561, a shifted 2×2×1 k-mesh and 0.2 eV of Gaussian smearing, extrapolated to none. The meta-GGA r²SCAN relaxed all the atoms, and so did the screened hybrid HSE06 for a defect that was put over 3.5 Å into the oxide. The other values, with the meta-GGA LAK's and the GGA PBEsol's, are single points on r²SCAN's structures. Each functional's last run had a search for lower electronic states, and a free spin unless a note says otherwise. A hybrid gives the oxide the widest gap of these, and is the least suited to the metal. Against 10 measured barriers for electrons, in stacks with stoichiometric interfaces, HSE06 was 1.34 eV off on average (42% of their size), mostly too low. That failed our check, as it did no better between like cases than predicting no change. Against 8 measured barriers for electrons, in stacks with oxidised interfaces, HSE06 was 0.80 eV off on average (25% of their size), mostly too low. That failed our check, as it did no better between like cases than predicting no change. A defect's shift of the barrier had the measured sign in 9 of 9 cases in HSE06, as a median over sites, though 7 of those medians were under 0.1 eV. No formation energy or size of a shift was checked. The members also differ in their sites' own bonding. Each stack has its own density, of 6 to 11 × 10¹³ defects per cm², and no energy is corrected to a lone defect."], "members": [{"member": "TiN(001) with 5.2 more O per nm², 1.9 Å from the electrode's outer plane at interface 2, where O282 had one Ta and one Ti", "note": "It's only metastable here: a relaxation in which the vacancy hopped or its surroundings rebonded gave a lower formation energy, of about 3.06 eV in r²SCAN.", "HSE06": 3.13, "LAK": 3.8, "r²SCAN": 3.35, "PBEsol": 2.74}, {"member": "TiN(001) with 5.2 more O per nm², 2.0 Å from the electrode's outer plane at interface 1, where O234 had one Ta and one Ti", "HSE06": 4.02, "LAK": 4.57, "r²SCAN": 4.22, "PBEsol": 3.65}, {"member": "TiN(001), 2.1 Å from the electrode's outer plane at interface 1, where O206 had two Ta and one Ti", "note": "In LAK, r²SCAN and PBEsol the oxide's inner atoms hold a little charge at the Fermi level, in the tails of the electrode's states or in states of their own.", "HSE06": 6.59, "LAK": 6.65, "r²SCAN": 6.5, "PBEsol": 6.07}, {"member": "TiN(001), 2.1 Å from the electrode's outer plane at interface 2, where O248 had two Ta and one Ti", "note": "In HSE06, LAK, r²SCAN and PBEsol the oxide's inner atoms hold a little charge at the Fermi level, in the tails of the electrode's states or in states of their own.", "HSE06": 6.89, "LAK": 6.83, "r²SCAN": 6.72, "PBEsol": 6.3}], "agreement": {"margin": 0.05, "all methods": {"on_each_member's_sign": {"agree": 4, "disagree": 0}, "on_each_pair's_order": {"agree": 6, "disagree": 0}}, "LAK against HSE06": {"on_each_member's_sign": {"agree": 4, "disagree": 0}, "on_each_pair's_order": {"agree": 6, "disagree": 0}, "mean_difference": 0.305, "mean_absolute_difference_as_percent_of_the_mean_size": 6.5, "mean_absolute_difference_in_changes_between_members_as_percent_of_their_mean_size": 19.4}, "r²SCAN against HSE06": {"on_each_member's_sign": {"agree": 4, "disagree": 0}, "on_each_pair's_order": {"agree": 6, "disagree": 0}, "mean_difference": 0.04, "mean_absolute_difference_as_percent_of_the_mean_size": 3.3, "mean_absolute_difference_in_changes_between_members_as_percent_of_their_mean_size": 10.5}, "PBEsol against HSE06": {"on_each_member's_sign": {"agree": 4, "disagree": 0}, "on_each_pair's_order": {"agree": 6, "disagree": 0}, "mean_difference": -0.467, "mean_absolute_difference_as_percent_of_the_mean_size": 9.1, "mean_absolute_difference_in_changes_between_members_as_percent_of_their_mean_size": 5.7}}}, {"quantity": "the energy of moving that O atom to a place in a vacancy of N that the electrode already has, in eV", "methods_and_checks": ["Plane-wave PAW DFT, with waves that fade out about a cutoff of 510 eV and end at 561, a shifted 2×2×1 k-mesh and 0.2 eV of Gaussian smearing, extrapolated to none. The meta-GGA r²SCAN relaxed all the atoms, and so did the screened hybrid HSE06 for a defect that was put over 3.5 Å into the oxide. The other values, with the meta-GGA LAK's and the GGA PBEsol's, are single points on r²SCAN's structures. Each functional's last run had a search for lower electronic states, and a free spin unless a note says otherwise. A hybrid gives the oxide the widest gap of these, and is the least suited to the metal. Against 10 measured barriers for electrons, in stacks with stoichiometric interfaces, HSE06 was 1.34 eV off on average (42% of their size), mostly too low. That failed our check, as it did no better between like cases than predicting no change. Against 8 measured barriers for electrons, in stacks with oxidised interfaces, HSE06 was 0.80 eV off on average (25% of their size), mostly too low. That failed our check, as it did no better between like cases than predicting no change. A defect's shift of the barrier had the measured sign in 9 of 9 cases in HSE06, as a median over sites, though 7 of those medians were under 0.1 eV. No formation energy or size of a shift was checked. The members also differ in their sites' own bonding. Each stack has its own density, of 6 to 11 × 10¹³ defects per cm², and no energy is corrected to a lone defect."], "members": [{"member": "TiN(001) with 5.2 more O per nm², 1.9 Å from the electrode's outer plane at interface 2, where O282 had one Ta and one Ti", "note": "It's only metastable here: a relaxation in which the vacancy hopped or its surroundings rebonded gave a lower formation energy, of about 3.06 eV in r²SCAN.", "HSE06": -1.37, "LAK": -1.15, "r²SCAN": -1.54, "PBEsol": -1.62}, {"member": "TiN(001) with 5.2 more O per nm², 2.0 Å from the electrode's outer plane at interface 1, where O234 had one Ta and one Ti", "HSE06": -0.48, "LAK": -0.38, "r²SCAN": -0.66, "PBEsol": -0.71}, {"member": "TiN(001), 2.1 Å from the electrode's outer plane at interface 1, where O206 had two Ta and one Ti", "note": "In LAK, r²SCAN and PBEsol the oxide's inner atoms hold a little charge at the Fermi level, in the tails of the electrode's states or in states of their own.", "HSE06": 1.54, "LAK": 1.48, "r²SCAN": 1.29, "PBEsol": 1.27}, {"member": "TiN(001), 2.1 Å from the electrode's outer plane at interface 2, where O248 had two Ta and one Ti", "note": "In HSE06, LAK, r²SCAN and PBEsol the oxide's inner atoms hold a little charge at the Fermi level, in the tails of the electrode's states or in states of their own.", "HSE06": 1.84, "LAK": 1.66, "r²SCAN": 1.52, "PBEsol": 1.5}], "agreement": {"margin": 0.05, "all methods": {"on_each_member's_sign": {"agree": 4, "disagree": 0}, "on_each_pair's_order": {"agree": 6, "disagree": 0}}, "LAK against HSE06": {"on_each_member's_sign": {"agree": 4, "disagree": 0}, "on_each_pair's_order": {"agree": 6, "disagree": 0}, "mean_difference": 0.02, "mean_absolute_difference_as_percent_of_the_mean_size": 10.7, "mean_absolute_difference_in_changes_between_members_as_percent_of_their_mean_size": 11.7}, "r²SCAN against HSE06": {"on_each_member's_sign": {"agree": 4, "disagree": 0}, "on_each_pair's_order": {"agree": 6, "disagree": 0}, "mean_difference": -0.23, "mean_absolute_difference_as_percent_of_the_mean_size": 17.6, "mean_absolute_difference_in_changes_between_members_as_percent_of_their_mean_size": 4.5}, "PBEsol against HSE06": {"on_each_member's_sign": {"agree": 4, "disagree": 0}, "on_each_pair's_order": {"agree": 6, "disagree": 0}, "mean_difference": -0.273, "mean_absolute_difference_as_percent_of_the_mean_size": 20.8, "mean_absolute_difference_in_changes_between_members_as_percent_of_their_mean_size": 3.0}}}]}